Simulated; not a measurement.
{"material": "amorphous Ti₈₅Pb₈Nb₇ oxide", "nominal_atomic_percent": {"Nb": 2.37, "O": 66.16, "Pb": 2.71, "Ti": 28.76}, "how_its_cells_were_made": "The learned potential PET-MAD-S 1.6 cooled 6 melts of about 100 atoms (starting temperature 3000 to 3400 K) at 65 to 74 K/ps, with its pressure corrected to DFT's, to 45% of their starting temperature, and then to 300 K in a few ps. VASP, in r²SCAN+rVV10 without spin, then relaxed each glass's atoms and volume at 0 K. Springs kept the hot anions from pairing. So fast a quench leaves more disorder than a real glass has, and the composition may really crystallise or unmix.", "cell": "Number 4 of 6. One cell's values scatter about the glass's.", "atoms_in_the_cell": {"Nb": 4, "O": 68, "Pb": 2, "Ti": 28}, "structure": {"method": "A learned potential's quench, last relaxed in r²SCAN+rVV10 by our DFT code.", "cubic_cell_side_angstrom": 10.641, "positions_angstrom": {"Nb": [[4.16, 3.69, 0.45], [2.57, 3.44, 8.11], [1.79, 8.04, 6.41], [0.15, 9.48, 0.99]], "O": [[3.02, 4.53, 1.93], [10.2, 7.95, 3.25], [10.47, 0.54, 7.84], [1.09, 10.61, 2.4], [0.69, 3.35, 7.57], [3.56, 7.52, 6.29], [3.66, 0.33, 4.98], [5.55, 9.29, 3.36], [4.36, 4.54, 4.6], [4.62, 5.43, 10.32], [8.87, 7.92, 8.6], [8.06, 8.21, 4.33], [3.06, 5.25, 7.81], [6.14, 1.4, 5.98], [7.51, 0.22, 4.07], [6.22, 6.6, 7.09], [1.54, 6.46, 10.44], [5.83, 6.51, 4.27], [1.27, 7.21, 8.02], [5.25, 6.9, 1.86], [4.51, 0.5, 7.91], [1.39, 1.23, 5.87], [4.19, 2.93, 9.18], [6.24, 9.01, 8.53], [3.22, 1.85, 0.7], [9.85, 7.69, 0.6], [5.56, 9.43, 6.14], [8.11, 10.21, 6.87], [8.98, 2.41, 9.86], [1.84, 9.07, 4.53], [0.87, 5.93, 2.47], [7.12, 4.27, 5.47], [9.25, 10.01, 1.89], [7.74, 6.48, 2.06], [5.64, 2.51, 0.37], [10.46, 3.05, 4.87], [3.15, 6.83, 3.42], [2.24, 1.5, 8.57], [8.46, 10.2, 9.7], [6.87, 1.62, 8.42], [0.92, 6.78, 5.14], [10.27, 0.14, 4.52], [7.66, 1.37, 1.32], [5.76, 0.14, 10.34], [10.26, 8.6, 6.34], [8.69, 2.64, 6.41], [9.35, 5.57, 3.96], [1.65, 8.42, 1.6], [7.71, 4.35, 8.37], [5.41, 3.98, 7.16], [9.71, 5.63, 8.98], [2.29, 4.16, 10.12], [7.11, 6.65, 9.82], [0.71, 0.53, 0.1], [7.44, 4.3, 0.5], [4.02, 7.67, 8.91], [5.48, 1.65, 3.12], [5.49, 4.39, 1.93], [8.86, 6.19, 6.41], [3.11, 10.2, 9.98], [0.35, 9.08, 9.54], [6.81, 8.63, 0.94], [2.16, 9.78, 7.3], [3.25, 2.75, 6.52], [9.94, 5.06, 0.78], [2.17, 1.87, 3.35], [0.68, 3.11, 1.49], [8.04, 3.23, 3.19]], "Pb": [[4.49, 9.14, 1.18], [1.95, 3.85, 4.46]], "Ti": [[0.04, 7.12, 9.51], [1.57, 10.54, 9.07], [6.47, 5.89, 0.74], [9.65, 7.18, 5.1], [1.51, 0.29, 4.24], [5.62, 5.16, 5.81], [1.54, 7.61, 3.27], [4.31, 1.04, 9.74], [6.89, 2.93, 7.06], [8.95, 9.9, 3.71], [8.83, 3.86, 4.63], [9.48, 9.62, 7.75], [3.15, 0.82, 6.61], [3.11, 6.22, 9.35], [1.62, 1.6, 1.56], [7.41, 8.61, 9.93], [6.65, 2.64, 2.1], [10.44, 2.07, 6.62], [7.58, 1.12, 10.19], [5.09, 8.02, 7.34], [8.05, 6.16, 8.01], [9.62, 6.36, 2.11], [5.68, 0.32, 4.34], [1.25, 4.78, 1.02], [8.82, 4.14, 9.99], [4.42, 5.6, 3.09], [6.35, 0.02, 7.28], [6.58, 7.74, 3.2]]}}, "density": {"method": "The volume that VASP's r²SCAN+rVV10 gave after the learned potential's quench.", "known_error": "It was 4% from the measured density (root mean square) in 45 oxide glasses and dense films.", "g_per_cm3": 4.43}, "thermal_conductivity": {"method": "Calculated by the harmonic theory of Allen and Feldman, in r²SCAN+rVV10 without spin, by our plane-wave PAW DFT code. That relaxed the cell's atoms again at its volume, to 0.003 eV/Å, and found its force constants by perturbation theory, at 500 eV and Γ. They were interpolated to 4×4×4 wavevectors, with the long-ranged forces of the Born charges. A mode's diffusivity sums its couplings to the others by the heat flux, and we gave that sum's delta function a Gaussian's standard deviation of 1.2 meV, which is four spacings of the lower half of the modes. The modes have Bose–Einstein statistics, and the structure is frozen at every temperature. Anharmonicity, the long free paths of sound waves, any electrons' heat and a film's interfaces are left out.", "known_error": "It usually reads low, and it failed its check on films. For about 55 bulk oxide glasses at room temperature, it gave a median 0.8 of the measured value, and 0.65 to 1.1 for eight in ten. About a quarter of those were measured as diffusivities, which we multiplied by our own heat capacities. For 19 oxide and nitride films the median was 0.8 too, but that range was 0.5 to 1.6, and it predicted the changes between one laboratory's films no better than assuming none. In–Zn and In–Ga–Zn oxides read 0.45 to 0.75, and no oxide of Hf or Zr could be checked. Other temperatures are nearly unchecked, and the cold values can be much lower still, as Si₃N₄'s was at 100 K.", "at_300_k_w_per_m_k": 1.05, "along_x_y_and_z_at_300_k_w_per_m_k": [1.04, 1.08, 1.04], "by_temperature_w_per_m_k": {"100 K": 0.467, "150 K": 0.689, "200 K": 0.851, "250 K": 0.968, "300 K": 1.05, "400 K": 1.16, "500 K": 1.22, "600 K": 1.25}}, "dielectric_response": {"method": "Perturbation theory in r²SCAN+rVV10 by our DFT code, on a shifted 2×2×2 mesh, with the ions' part from the harmonic modes at Γ. One soft mode can dominate that part in a cell.", "known_error": "These weren't themselves checked against measurements. In 356 oxide cells both constants were a median 2% above those of a method in VASP, whose static constant erred by about 25% against measured oxides. That one was 1.6 to 1.8 times too high for five of nine films with much La or Zr, and only 0.4 to 0.6 of the four highest measured constants, those of Nb₂O₅, SrTa₂O₆, LaLuO₃ and a bismuth borate.", "electronic_dielectric_constant": 5.54, "static_dielectric_constant": 37.5, "mean_born_charges_e": {"Nb": 6.41, "O": -2.69, "Pb": 3.48, "Ti": 5.38}}, "run_times": ["r²SCAN+rVV10 relaxation, perturbation theory with a field and Allen–Feldman sums in our DFT code (102 atoms): 587 s on 16 vCPUs (AMD EPYC)."]}